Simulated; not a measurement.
{"formula": "Zn3Rh3O8", "space_group": "R-3m", "property": "magnetic moments under pressure", "method": {"name": "r²SCAN, from cells of slightly less and more volume with the shape and atoms relaxed, at 0 K", "program": "dft", "known_error": "In our tests of r²SCAN on three strongly magnetic metals, the net moment's fall with pressure was within 12% of the measured one in two of them, but three times too small in YFe₂, and in 29 crystals whose d ln m/d ln V was 1 or more, another meta-GGA found no magnetic order in half, and typically differed by a factor of two in the rest."}, "notes": ["The remaining notes are on the crystal's structure and ground state.", "Without a U, r²SCAN can turn an insulating oxide or halide with moments into a metal.", "r²SCAN can give a metal moments that are too large, or that the real one lacks, and can choose the wrong order."], "caution": "The crystal's structure or ground state is in some doubt; see the notes after the results.", "structure": {"cell": {"a": 6.061, "c": 14.441}, "sites": [["Zn", "3a", 0, 0, 0], ["Zn", "6c", 0, 0, 0.3812], ["Rh", "9d", 0.5, 0, 0.5], ["O", "6c", 0, 0, 0.241], ["O", "18h", 0.1554, 0.8446, 0.0901]], "relaxed_in": "r²SCAN", "starting_structure": "a calculated one from the Alexandria database"}, "values": {"log_moment_slope_with_log_volume": 0.36, "hydrostatic_bulk_modulus_GPa": 189}, "ground_state": {"method": "r²SCAN", "program": "dft", "energy_above_hull_meV_per_atom": 9, "magnetic_order": "antiferromagnetic", "kind_of_order_is_decided_in_this_method": false}, "notes_on_the_results": {"notes": ["With 2% less and more volume (steps of 0.02 in ln V), and the shape and atoms relaxed, in the same magnetic order, the pressure changes by +3.95 and −3.59 GPa, which is a bulk modulus of 189 GPa. Each 1% of volume changes a by 0.28% and c by 0.45%.", "The integral of the spin density's size, which is 0.06 μB per atom, changes by −0.71% when squeezed and by +0.71% when stretched, so d ln m/d ln V is 0.36.", "The remaining notes are on the crystal's structure and ground state.", "The magnetic order is undecided, since the lowest states are too close to rank with confidence."]}, "run_times": {"this_property": ["r²SCAN relaxation in a fixed cell, 5 runs (28 atoms, 320 k-points, spin-polarised): from 27 s (3 steps) to 67 s (4 steps) on 16 vCPUs, summing to 4.0 min."]}}